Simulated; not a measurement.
{"series": "Ions by the loss of CO from Rh(CO)X, in the gas", "what_changes": "the ligand X", "about": "These values are gathered from the members' own records, and the series may have further members that aren't given here. A pair of members is compared in the methods that have both. The methods disagree on it if two put it in opposite orders, each by more than any stated margin, and it's otherwise too close to tell if one is within that margin. Signs are counted likewise. A percentage is null where the mean size is within the margin. Agreement between methods doesn't show that they're right.", "quantities": [{"quantity": "the threshold at 0 K of dissociative ionisation, in eV", "methods_and_checks": ["A threshold is the least energy that an electron has to bring for the parts at rest, with no barrier or resonance calculated, and a negative one means that the step gives out energy. Single points in PySCF, in a triple-zeta basis with diffuse functions (quadruple zeta for CCSD(T)), on ωB97X-D3(BJ) structures, with a shared spin–orbit shift and, unless the value is vertical, zero-point energy. A member may never have been made. Each ion has the lowest form that any start reached. Other isomers weren't searched for, and may lie lower. The check that follows covers only the members that are marked as within it. On 16 measured thresholds of dissociative ionisation (of halomethanes, three hydrides and three carbonyls), ωB97M-V is off by a mean of 0.25 eV (2.1%), which passes the limit of 3% that was set beforehand, as do its trends."], "members": [{"member": "e⁻ + RhCp(CO) → RhCp⁺ + CO + 2 e⁻ (X = Cp)", "note": "The methods disagree on the spin of RhCp(CO): the triplet is lower in r²SCAN-D4, by up to 0.03 eV. The relaxed RhCp(CO) is taken as the singlet in every method.", "ωB97M-V": 8.26, "PBE0-D3(BJ)": 8.56, "r²SCAN-D4": 8.81, "B2GP-PLYP-D3(BJ)": 8.71, "CCSD(T)": 8.5}, {"member": "e⁻ + Rh(MeCp)(CO) → Rh(MeCp)⁺ + CO + 2 e⁻ (X = MeCp, methylcyclopentadienyl)", "note": "The triplet of Rh(MeCp)(CO) lies too close to its singlet to be sure of its spin.", "ωB97M-V": 8.09, "PBE0-D3(BJ)": 8.38, "r²SCAN-D4": 8.61, "B2GP-PLYP-D3(BJ)": 8.58}, {"member": "e⁻ + Rh(EtCp)(CO) → Rh(EtCp)⁺ + CO + 2 e⁻ (X = EtCp, ethylcyclopentadienyl)", "note": "The triplet of Rh(EtCp)(CO) lies too close to its singlet to be sure of its spin.", "ωB97M-V": 8.07, "PBE0-D3(BJ)": 8.36, "r²SCAN-D4": 8.6, "B2GP-PLYP-D3(BJ)": 8.55}, {"member": "e⁻ + Rh(C5Me5)(CO) → Rh(C5Me5)⁺ + CO + 2 e⁻ (X = C5Me5, pentamethylcyclopentadienyl)", "note": "The methods disagree on the spin of Rh(C5Me5)(CO): the triplet is lower in r²SCAN-D4, by up to 0.02 eV. The relaxed Rh(C5Me5)(CO) is taken as the singlet in every method.", "ωB97M-V": 7.45, "PBE0-D3(BJ)": 7.71, "r²SCAN-D4": 7.93, "B2GP-PLYP-D3(BJ)": 7.96}, {"member": "e⁻ + Rh(allyl)(CO) → Rh(allyl)⁺ + CO + 2 e⁻ (X = allyl, allyl)", "ωB97M-V": 8.64, "PBE0-D3(BJ)": 8.98, "r²SCAN-D4": 9.27, "B2GP-PLYP-D3(BJ)": 9.24, "CCSD(T)": 8.97}, {"member": "e⁻ + RhH(CO) → RhH⁺ + CO + 2 e⁻ (X = H)", "note": "ωB97M-V is 0.46 eV from CCSD(T) for this value, so the main value is unsure. CCSD(T) is unsure, since its triples move it by 0.63 eV for this value.", "ωB97M-V": 10.06, "PBE0-D3(BJ)": 10.63, "r²SCAN-D4": 11.08, "B2GP-PLYP-D3(BJ)": 10.79, "CCSD(T)": 10.52}, {"member": "e⁻ + RhMe(CO) → RhMe⁺ + CO + 2 e⁻ (X = Me)", "note": "ωB97M-V is 0.52 eV from CCSD(T) for this value, so the main value is unsure. CCSD(T) is unsure, since its triples move it by 0.65 eV for this value. Its own record has more doubts.", "ωB97M-V": 9.51, "PBE0-D3(BJ)": 10.03, "r²SCAN-D4": 10.45, "B2GP-PLYP-D3(BJ)": 10.37, "CCSD(T)": 10.03}, {"member": "e⁻ + Rh(SiH3)(CO) → Rh(SiH3)⁺ (rearranged) + CO + 2 e⁻ (X = SiH3, silyl)", "note": "Rh(SiH3)⁺ has 1 new Rh–H contact at a bonding distance (1.59 Å). So this value isn't comparable with an intact ion's. ωB97M-V is 0.39 eV from CCSD(T) for this value, so the main value is unsure.", "ωB97M-V": 9.12, "PBE0-D3(BJ)": 9.58, "r²SCAN-D4": 9.85, "B2GP-PLYP-D3(BJ)": 9.79, "CCSD(T)": 9.51}, {"member": "e⁻ + RhCl(CO) → RhCl⁺ + CO + 2 e⁻ (X = Cl)", "note": "The singlet of RhCl(CO) lies too close to its triplet to be sure of its spin.", "ωB97M-V": 10.72, "PBE0-D3(BJ)": 10.99, "r²SCAN-D4": 11.15, "B2GP-PLYP-D3(BJ)": 11.07, "CCSD(T)": 10.9}, {"member": "e⁻ + RhBr(CO) → RhBr⁺ + CO + 2 e⁻ (X = Br)", "ωB97M-V": 10.41, "PBE0-D3(BJ)": 10.65, "r²SCAN-D4": 10.83, "B2GP-PLYP-D3(BJ)": 10.67, "CCSD(T)": 10.59}, {"member": "e⁻ + Rh(acac)(CO) → Rh(acac)⁺ + CO + 2 e⁻ (X = acac, acetylacetonato)", "ωB97M-V": 8.99, "PBE0-D3(BJ)": 9.22, "r²SCAN-D4": 9.42, "B2GP-PLYP-D3(BJ)": 9.4}, {"member": "e⁻ + Rh(hfac)(CO) → Rh(hfac)⁺ + CO + 2 e⁻ (X = hfac, hexafluoroacetylacetonato)", "ωB97M-V": 10.02, "PBE0-D3(BJ)": 10.23, "r²SCAN-D4": 10.39, "B2GP-PLYP-D3(BJ)": 10.43}, {"member": "e⁻ + Rh(thd)(CO) → Rh(thd)⁺ + CO + 2 e⁻ (X = thd, 2,2,6,6-tetramethyl-3,5-heptanedionato)", "ωB97M-V": 8.85, "PBE0-D3(BJ)": 9.03, "r²SCAN-D4": 9.23, "B2GP-PLYP-D3(BJ)": 9.22}, {"member": "e⁻ + Rh(Me-amd)(CO) → Rh(Me-amd)⁺ + CO + 2 e⁻ (X = Me-amd, N,N'-dimethylacetamidinato)", "ωB97M-V": 8.44, "PBE0-D3(BJ)": 8.69, "r²SCAN-D4": 8.9, "B2GP-PLYP-D3(BJ)": 8.97}, {"member": "e⁻ + Rh(iPr-amd)(CO) → Rh(iPr-amd)⁺ + CO + 2 e⁻ (X = iPr-amd, N,N'-diisopropylacetamidinato)", "ωB97M-V": 8.27, "PBE0-D3(BJ)": 8.48, "r²SCAN-D4": 8.66, "B2GP-PLYP-D3(BJ)": 8.8}], "agreement": {"margin": 0.05, "all methods": {"on_each_member's_sign": {"agree": 15, "disagree": 0}, "on_each_pair's_order": {"agree": 98, "disagree": 3, "too_close_to_tell": 4}}, "PBE0-D3(BJ) against ωB97M-V": {"on_each_member's_sign": {"agree": 15, "disagree": 0}, "on_each_pair's_order": {"agree": 100, "disagree": 0, "too_close_to_tell": 5}, "mean_difference": 0.308, "mean_absolute_difference_as_percent_of_the_mean_size": 3.4, "mean_absolute_difference_in_changes_between_members_as_percent_of_their_mean_size": 11.1}, "r²SCAN-D4 against ωB97M-V": {"on_each_member's_sign": {"agree": 15, "disagree": 0}, "on_each_pair's_order": {"agree": 98, "disagree": 2, "too_close_to_tell": 5}, "mean_difference": 0.552, "mean_absolute_difference_as_percent_of_the_mean_size": 6.1, "mean_absolute_difference_in_changes_between_members_as_percent_of_their_mean_size": 18.7}, "B2GP-PLYP-D3(BJ) against ωB97M-V": {"on_each_member's_sign": {"agree": 15, "disagree": 0}, "on_each_pair's_order": {"agree": 100, "disagree": 1, "too_close_to_tell": 4}, "mean_difference": 0.51, "mean_absolute_difference_as_percent_of_the_mean_size": 5.7, "mean_absolute_difference_in_changes_between_members_as_percent_of_their_mean_size": 15.7}, "CCSD(T) against ωB97M-V": {"on_each_member's_sign": {"agree": 7, "disagree": 0}, "on_each_pair's_order": {"agree": 21, "disagree": 0}, "mean_difference": 0.329, "mean_absolute_difference_as_percent_of_the_mean_size": 3.4, "mean_absolute_difference_in_changes_between_members_as_percent_of_their_mean_size": 14.6}}}, {"quantity": "the threshold at 0 K of dissociative attachment, with the electron on what remains, in eV", "methods_and_checks": ["A threshold is the least energy that an electron has to bring for the parts at rest, with no barrier or resonance calculated, and a negative one means that the step gives out energy. Single points in PySCF, in a triple-zeta basis with diffuse functions (quadruple zeta for CCSD(T)), on ωB97X-D3(BJ) structures, with a shared spin–orbit shift and, unless the value is vertical, zero-point energy. A member may never have been made. Each ion has the lowest form that any start reached. Other isomers weren't searched for, and may lie lower. Thresholds of attachment aren't checked against measurements."], "members": [{"member": "e⁻ + RhCp(CO) → RhCp⁻ + CO (X = Cp)", "note": "The methods disagree on the spin of RhCp(CO): the triplet is lower in r²SCAN-D4, by up to 0.03 eV. The relaxed RhCp(CO) is taken as the singlet in every method.", "ωB97M-V": 1.19, "PBE0-D3(BJ)": 1.39, "r²SCAN-D4": 1.54, "B2GP-PLYP-D3(BJ)": 1.66, "CCSD(T)": 1.29}, {"member": "e⁻ + Rh(MeCp)(CO) → Rh(MeCp)⁻ + CO (X = MeCp, methylcyclopentadienyl)", "note": "The triplet of Rh(MeCp)(CO) lies too close to its singlet to be sure of its spin.", "ωB97M-V": 1.28, "PBE0-D3(BJ)": 1.5, "r²SCAN-D4": 1.66, "B2GP-PLYP-D3(BJ)": 1.8}, {"member": "e⁻ + Rh(EtCp)(CO) → Rh(EtCp)⁻ + CO (X = EtCp, ethylcyclopentadienyl)", "note": "The triplet of Rh(EtCp)(CO) lies too close to its singlet to be sure of its spin.", "ωB97M-V": 1.27, "PBE0-D3(BJ)": 1.49, "r²SCAN-D4": 1.64, "B2GP-PLYP-D3(BJ)": 1.8}, {"member": "e⁻ + Rh(C5Me5)(CO) → Rh(C5Me5)⁻ + CO (X = C5Me5, pentamethylcyclopentadienyl)", "note": "The methods disagree on the spin of Rh(C5Me5)(CO): the triplet is lower in r²SCAN-D4, by up to 0.02 eV. The relaxed Rh(C5Me5)(CO) is taken as the singlet in every method.", "ωB97M-V": 1.38, "PBE0-D3(BJ)": 1.61, "r²SCAN-D4": 1.74, "B2GP-PLYP-D3(BJ)": 1.96}, {"member": "e⁻ + Rh(allyl)(CO) → Rh(allyl)⁻ + CO (X = allyl, allyl)", "ωB97M-V": 1.71, "PBE0-D3(BJ)": 1.84, "r²SCAN-D4": 1.98, "B2GP-PLYP-D3(BJ)": 1.89, "CCSD(T)": 1.61}, {"member": "e⁻ + RhH(CO) → RhH⁻ + CO (X = H)", "note": "In the reference determinant of CCSD(T), RhH⁻ is a mixture of spins (⟨S²⟩ is 1.13, against 0.75 for a pure doublet), which makes CCSD(T) and B2GP-PLYP-D3(BJ) less sure.", "ωB97M-V": 1.02, "PBE0-D3(BJ)": 1.3, "r²SCAN-D4": 1.47, "B2GP-PLYP-D3(BJ)": 1.69, "CCSD(T)": 1.19}, {"member": "e⁻ + RhMe(CO) → RhMe⁻ + CO (X = Me)", "note": "In the reference determinant of CCSD(T), RhMe⁻ is a mixture of spins (⟨S²⟩ is 1.18, against 0.75 for a pure doublet), which makes CCSD(T) and B2GP-PLYP-D3(BJ) less sure.", "ωB97M-V": 1.03, "PBE0-D3(BJ)": 1.34, "r²SCAN-D4": 1.53, "B2GP-PLYP-D3(BJ)": 1.69, "CCSD(T)": 1.2}, {"member": "e⁻ + Rh(SiH3)(CO) → Rh(SiH3)⁻ + CO (X = SiH3, silyl)", "note": "In the reference determinant of B2GP-PLYP-D3(BJ), Rh(SiH3)⁻ is a mixture of spins (⟨S²⟩ is 1.18, against 0.75 for a pure doublet), which makes B2GP-PLYP-D3(BJ) less sure.", "ωB97M-V": 0.53, "PBE0-D3(BJ)": 0.86, "r²SCAN-D4": 1.07, "B2GP-PLYP-D3(BJ)": 1.26, "CCSD(T)": 0.69}, {"member": "e⁻ + RhCl(CO) → RhCl⁻ + CO (X = Cl)", "note": "The singlet of RhCl(CO) lies too close to its triplet to be sure of its spin. In ωB97M-V, RhCl⁻ is a mixture of spins (⟨S²⟩ is 1.00, against 0.75 for a pure doublet), and no energy is corrected for that.", "ωB97M-V": 0.19, "PBE0-D3(BJ)": 0.58, "r²SCAN-D4": 0.73, "B2GP-PLYP-D3(BJ)": 0.61, "CCSD(T)": 0.37}, {"member": "e⁻ + RhBr(CO) → RhBr⁻ + CO (X = Br)", "note": "In the reference determinant of CCSD(T), RhBr⁻ is a mixture of spins (⟨S²⟩ is 1.49, against 0.75 for a pure doublet), which makes CCSD(T) less sure.", "ωB97M-V": 0.04, "PBE0-D3(BJ)": 0.45, "r²SCAN-D4": 0.61, "B2GP-PLYP-D3(BJ)": 0.27, "CCSD(T)": 0.23}, {"member": "e⁻ + Rh(acac)(CO) → Rh(acac)⁻ + CO (X = acac, acetylacetonato)", "note": "The methods disagree on the spin of Rh(acac)⁻: the quartet is lower in B2GP-PLYP-D3(BJ), by up to 0.12 eV. The relaxed Rh(acac)⁻ is taken as the doublet in every method. In ωB97M-V, Rh(acac)⁻ is a mixture of spins (⟨S²⟩ is 1.20, against 0.75 for a pure doublet), and no energy is corrected for that.", "ωB97M-V": 1.47, "PBE0-D3(BJ)": 1.76, "r²SCAN-D4": 1.95, "B2GP-PLYP-D3(BJ)": 2.0}, {"member": "e⁻ + Rh(hfac)(CO) → Rh(hfac)⁻ + CO (X = hfac, hexafluoroacetylacetonato)", "note": "In ωB97M-V, Rh(hfac)⁻ is a mixture of spins (⟨S²⟩ is 1.36, against 0.75 for a pure doublet), and no energy is corrected for that.", "ωB97M-V": 0.34, "PBE0-D3(BJ)": 0.5, "r²SCAN-D4": 0.58, "B2GP-PLYP-D3(BJ)": 0.83}, {"member": "e⁻ + Rh(thd)(CO) → Rh(thd)⁻ + CO (X = thd, 2,2,6,6-tetramethyl-3,5-heptanedionato)", "note": "The methods disagree on the spin of Rh(thd)⁻: the quartet is lower in B2GP-PLYP-D3(BJ), by up to 0.13 eV. The relaxed Rh(thd)⁻ is taken as the doublet in every method. ωB97M-V lies 0.30 eV outside the other functionals' range for this value, so the main value is unsure. In smaller compounds of transition metals where it did so, CCSD(T) usually lay towards the others. Its own record has more doubts.", "ωB97M-V": 1.4, "PBE0-D3(BJ)": 1.71, "r²SCAN-D4": 1.88, "B2GP-PLYP-D3(BJ)": 1.97}, {"member": "e⁻ + Rh(Me-amd)(CO) → Rh(Me-amd)⁻ + CO (X = Me-amd, N,N'-dimethylacetamidinato)", "note": "The methods disagree on the spin of Rh(Me-amd)⁻: the doublet is lower in ωB97M-V, by up to 0.03 eV. The relaxed Rh(Me-amd)⁻ is taken as the quartet in every method.", "ωB97M-V": 1.89, "PBE0-D3(BJ)": 2.12, "r²SCAN-D4": 2.34, "B2GP-PLYP-D3(BJ)": 2.37}, {"member": "e⁻ + Rh(iPr-amd)(CO) → Rh(iPr-amd)⁻ + CO (X = iPr-amd, N,N'-diisopropylacetamidinato)", "note": "The methods disagree on the spin of Rh(iPr-amd)⁻: the doublet is lower in ωB97M-V, by up to 0.05 eV. The relaxed Rh(iPr-amd)⁻ is taken as the quartet in every method.", "ωB97M-V": 1.85, "PBE0-D3(BJ)": 2.07, "r²SCAN-D4": 2.28, "B2GP-PLYP-D3(BJ)": 2.32}], "agreement": {"margin": 0.05, "all methods": {"on_each_member's_sign": {"agree": 14, "disagree": 0, "too_close_to_tell": 1}, "on_each_pair's_order": {"agree": 92, "disagree": 4, "too_close_to_tell": 9}}, "PBE0-D3(BJ) against ωB97M-V": {"on_each_member's_sign": {"agree": 14, "disagree": 0, "too_close_to_tell": 1}, "on_each_pair's_order": {"agree": 97, "disagree": 1, "too_close_to_tell": 7}, "mean_difference": 0.262, "mean_absolute_difference_as_percent_of_the_mean_size": 23.7, "mean_absolute_difference_in_changes_between_members_as_percent_of_their_mean_size": 13.6}, "r²SCAN-D4 against ωB97M-V": {"on_each_member's_sign": {"agree": 14, "disagree": 0, "too_close_to_tell": 1}, "on_each_pair's_order": {"agree": 97, "disagree": 1, "too_close_to_tell": 7}, "mean_difference": 0.427, "mean_absolute_difference_as_percent_of_the_mean_size": 38.6, "mean_absolute_difference_in_changes_between_members_as_percent_of_their_mean_size": 16.9}, "B2GP-PLYP-D3(BJ) against ωB97M-V": {"on_each_member's_sign": {"agree": 14, "disagree": 0, "too_close_to_tell": 1}, "on_each_pair's_order": {"agree": 94, "disagree": 3, "too_close_to_tell": 8}, "mean_difference": 0.502, "mean_absolute_difference_as_percent_of_the_mean_size": 45.4, "mean_absolute_difference_in_changes_between_members_as_percent_of_their_mean_size": 24.2}, "CCSD(T) against ωB97M-V": {"on_each_member's_sign": {"agree": 6, "disagree": 0, "too_close_to_tell": 1}, "on_each_pair's_order": {"agree": 20, "disagree": 0, "too_close_to_tell": 1}, "mean_difference": 0.124, "mean_absolute_difference_as_percent_of_the_mean_size": 18.7, "mean_absolute_difference_in_changes_between_members_as_percent_of_their_mean_size": 13.8}}}]}